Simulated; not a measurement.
{"formula": "Zr3PdS", "space_group": "Cmcm", "property": "relaxed structure and formation energy", "method": {"name": "r²SCAN", "program": "dft", "known_error": "On compounds other than oxides and halides in our tests, it missed measured formation enthalpies by 0.06 eV per atom and volumes by 1.6% on average. Its competing phases and elements may have used one too. Put on one zero, their energies agreed within 0.13 meV per atom in nine of ten, but about one magnetic run in fifty ended in another state."}, "notes": ["A learned potential took the relaxation's first steps, and DFT finished it. No distortion of lower symmetry was looked for, except any that an order of spins or orbitals brings, so the crystal may be unstable against one.", "The hull is built from a list of measured and predicted phases of these elements, in the same method. Most of those were relaxed by a learned potential and then loosely by DFT, which in a few left the potential's cell as it was.", "In our tests the cohesive energies of 22 transition metals missed by 0.4 eV per atom on average, and a compound carries its elements' errors in proportion.", "The states at the Fermi level are averaged over about 0.1 eV.", "A label such as Zr1 counts that element's sites, in the structure's order.", "Our list of phases has no other structure of this formula, so none was compared."], "values": {"formation_energy_eV_per_atom": -1.026, "energy_above_hull_meV_per_atom": 12, "cohesive_energy_eV_per_atom": 5.85, "band_gap_eV": 0.0, "states_at_fermi_level_per_eV_per_atom": 0.72, "unenhanced_sommerfeld_coefficient_mJ_per_K2_per_mol_of_atoms": 1.71, "density_g_per_cm3": 6.93, "volume_Å3_per_atom": 19.76, "magnetic_order": "none", "dimensions_of_bonding": 3, "is_polar": false, "nearest_neighbours_Å": {"Zr–S": 2.5, "Zr–Pd": 2.75}, "neighbours": {"Zr1": "2 S at 2.50 Å (143° apart), 2 Pd at 2.75 Å and 10 Zr (4 at 3.53, 2 at 3.59 and 4 at 3.60 Å)", "Zr2": "2 S at 2.54 Å, 3 Pd (2 at 2.79 and 1 at 3.23 Å) and 10 Zr at 3.28 to 3.60 Å", "Pd": "8 Zr (2 at 2.75, 4 at 2.79 and 2 at 3.23 Å)", "S": "6 Zr (2 at 2.50 and 4 at 2.54 Å) [SZr₆ octahedron]"}, "shortest_distances_of_other_pairs_Å": {"Pd–Pd": 3.59}, "lowest_mixture_of_other_formulas": [{"formula": "Zr2Pd", "space_group": "I4/mmm", "share_of_atoms": 0.6, "formation_energy_eV_per_atom": -0.49, "structure_is_from": "the Materials Project"}, {"formula": "ZrS", "space_group": "P-6m2", "share_of_atoms": 0.4, "formation_energy_eV_per_atom": -1.859, "structure_is_by_analogy": true}], "energy_above_that_mixture_meV_per_atom": 12}, "structure": {"cell": {"a": 3.588, "b": 11.621, "c": 9.476}, "sites": [["Zr", "4c", 0, 0.0689, 0.25], ["Zr", "8f", 0, 0.3551, 0.066], ["Pd", "4c", 0, 0.7488, 0.25], ["S", "4a", 0, 0, 0]], "relaxed_in": "r²SCAN", "before_relaxation": {"source": "a calculated one from the Open Quantum Materials Database", "space_group": "Cmcm", "cell": {"a": 3.618, "b": 11.562, "c": 9.531}, "sites": [["Zr", "4c", 0, 0.0663, 0.25], ["Zr", "8f", 0, 0.3551, 0.0651], ["Pd", "4c", 0, 0.7495, 0.25], ["S", "4a", 0, 0, 0]]}}, "notes_on_the_results": {"notes": ["The formation energy is relative to ω-Zr (lower in r²SCAN than its usual form), fcc Pd (ferromagnetic in r²SCAN, unlike the real metal; the moments lower that metal by about 10 meV per Pd atom) and orthorhombic S₈.", "The relaxed crystal is itself among the listed phases, one from OQMD.", "No lower state came from starting with parallel or opposed spins. The first, coarse run had moments, which died in the relaxation."]}, "run_times": {"relaxation_and_ground_state": ["The learned potential PET-MAD, first guess at the structure, which DFT may not use (10 atoms): 16 s on 4 vCPUs (AMD EPYC).", "r²SCAN single point, 9 runs (10 atoms): from 8 s (192 k-points, light settings) to 46 s (160 k-points, spin-polarised, light settings) on 4 vCPUs (AMD EPYC), summing to 3.2 min.", "r²SCAN single point, 3 runs (spin-polarised, light settings): from 11 s (10 atoms, 160 k-points) to 24 s (20 atoms, 96 k-points) on 16 vCPUs (AMD EPYC), summing to 51 s.", "r²SCAN relaxation (10 atoms, 192 k-points, spin-polarised, 6 steps): 19 s on 16 vCPUs (AMD EPYC).", "r²SCAN single point with band energies (10 atoms, 288 k-points, bands at 209 k-points): 15 s on 16 vCPUs (AMD EPYC).", "Together these used 37 vCPU-minutes."]}}